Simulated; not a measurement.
{"formula": "Na3CrV2S6", "space_group": "C2/m", "property": "relaxed structure and formation energy", "method": {"name": "r²SCAN", "program": "dft", "known_error": "On compounds other than oxides and halides in our tests, it missed measured formation enthalpies by 0.06 eV per atom and volumes by 1.6% on average. Its competing phases and elements may have used any of our builds. Put on one zero, their energies agreed within 0.13 meV per atom in nine of ten, but about one magnetic run in fifty ended in another state."}, "notes": ["A learned potential took the relaxation's first steps, and DFT finished it. No distortion of lower symmetry was looked for, except any that an order of spins or orbitals brings, so the crystal may be unstable against one.", "The hull is built from a list of measured and predicted phases of these elements, in the same method. Most of those were relaxed by a learned potential and then loosely by DFT, which in a few left the potential's cell as it was.", "In our tests the cohesive energies of 22 transition metals missed by 0.4 eV per atom on average, and a compound carries its elements' errors in proportion.", "A label such as Na1 counts that element's sites, in the structure's order.", "Our list of phases has no other structure of this formula, so none was compared.", "r²SCAN can choose the wrong magnetic order, or give one to a crystal that really has none."], "caution": "Some of these results are doubtful; see the notes after them.", "structure": {"cell": {"a": 6.23, "b": 10.692, "c": 6.827, "beta": 107.69}, "sites": [["Na", "2a", 0, 0, 0], ["Na", "4g", 0, 0.3308, 0], ["Cr", "2d", 0, 0.5, 0.5], ["V", "4h", 0, 0.1623, 0.5], ["S", "4i", 0.2404, 0, 0.7068], ["S", "8j", 0.2312, 0.3343, 0.7033]], "relaxed_in": "r²SCAN", "before_relaxation": {"source": "a calculated one from the Alexandria database", "space_group": "C2/m", "cell": {"a": 6.287, "b": 10.644, "c": 6.821, "beta": 107.47}, "sites": [["Na", "2a", 0, 0, 0], ["Na", "4g", 0, 0.328, 0], ["Cr", "2d", 0, 0.5, 0.5], ["V", "4h", 0, 0.1551, 0.5], ["S", "4i", 0.2429, 0, 0.7082], ["S", "8j", 0.2291, 0.3335, 0.6979]]}}, "values": {"formation_energy_eV_per_atom": -1.304, "energy_above_hull_meV_per_atom": 4, "cohesive_energy_eV_per_atom": 4.12, "band_gap_eV": 0.1, "gap_is_direct": false, "least_direct_gap_eV": 0.29, "density_g_per_cm3": 3.18, "volume_Å3_per_atom": 18.05, "magnetic_order": "ferromagnetic", "kind_of_order_is_decided_in_this_method": false, "net_moment_μB_per_formula_unit": 7.0, "dimensions_of_bonding": 3, "is_polar": false, "nearest_neighbours_Å": {"Cr–S": 2.43, "V–S": 2.44, "Na–S": 2.82}, "neighbours": {"Na1": "6 S (4 at 2.83 and 2 at 2.84 Å) [NaS₆ octahedron, angles 78 to 102°]", "Na2": "6 S at 2.82 Å [NaS₆ octahedron, angles 78 to 103°]", "Cr": "6 S (4 at 2.43 and 2 at 2.45 Å) [CrS₆ octahedron, angles 87 to 93°]", "V": "6 S (2 at 2.44 and 4 at 2.48 Å) [VS₆ octahedron, angles 84 to 95°]", "S1": "2 V at 2.44 Å, 1 Cr at 2.45 Å and 3 Na (2 at 2.82 and 1 at 2.84 Å)", "S2": "1 Cr at 2.43 Å, 2 V at 2.48 Å and 3 Na (2 at 2.82 and 1 at 2.83 Å)"}, "shortest_distances_of_other_pairs_Å": {"V–V": 3.47, "Na–Na": 3.54, "Cr–V": 3.57, "Na–V": 3.83, "Na–Cr": 3.86}, "lowest_mixture_of_other_formulas": [{"formula": "NaVS2", "space_group": "R-3m", "share_of_atoms": 0.667, "formation_energy_eV_per_atom": -1.327, "structure_is_from": "the Materials Project"}, {"formula": "NaCrS2", "space_group": "R-3m", "share_of_atoms": 0.333, "formation_energy_eV_per_atom": -1.269, "structure_is_from": "the Materials Project"}], "energy_above_that_mixture_meV_per_atom": 4}, "notes_on_the_results": {"notes": ["Through its 6 S, each Na shares edges with 6 Na, 2 Cr and 4 V, and corners with 2 Cr and 4 V. Through its 6 S, Cr shares edges with 6 Na and 6 V, and corners with 6 Na. Through its 6 S, V shares edges with 6 Na, 3 Cr and 3 V, and corners with 6 Na.", "The formation energy is relative to bcc Na, antiferromagnetic bcc Cr, bcc V and orthorhombic S₈.", "The magnetic order is undecided, since the lowest states are too close to rank with confidence.", "The gap depends on the order: in r²SCAN and on the same k-points, another state, with opposed spins and no net moment, has a gap that is 0.11 eV wider.", "The band gap is indirect, from a point near k = (0.23, 0.48, 0.35) to Γ. Both edges of the gap belong to the majority spin. The least direct gap within one spin lies at the zone-boundary point k = (0, 1, 0). Here k is in the reciprocal axes of the conventional cell.", "Calculated moments can open a gap as narrow as this crystal's in one that is really a metal, as r²SCAN's do in TaSe₂, though a real gap may also be wider."]}, "run_times": {"relaxation_and_ground_state": ["The learned potential PET-OMat, first guess at the structure, which DFT may not use (12 atoms): 5 s on 4 vCPUs (AMD EPYC).", "r²SCAN single point, 8 runs (12 atoms): from 11 s (100 k-points, light settings) to 55 s (100 k-points, spin-polarised, light settings) on 4 vCPUs (Intel Xeon), summing to 2.9 min.", "r²SCAN single point, 20 runs (spin-polarised): from 8 s (12 atoms, 128 k-points, light settings) to 81 s (48 atoms, 128 k-points) on 16 vCPUs (Intel Xeon), summing to 8.2 min.", "r²SCAN relaxation, 5 runs (spin-polarised): from 19 s (12 atoms, 180 k-points, 6 steps) to 77 s (48 atoms, 3×3×3 k-mesh, 6 steps) on 16 vCPUs (Intel Xeon), summing to 3.4 min.", "r²SCAN single point with band energies, 2 runs (12 atoms, 8×8×8 k-mesh, spin-polarised): 31 s (bands at 69 k-points) and 66 s (bands at 197 k-points) on 16 vCPUs.", "Together these used 3.7 vCPU-hours."]}}